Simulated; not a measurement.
{"formula": "CaLa2Co4Ga2", "space_group": "C2/m", "property": "orbital make-up of the electronic states", "method": {"name": "r²SCAN, with Löwdin's projections of the states", "program": "our DFT code", "known_error": "In our tests on 61 crystals, our DFT code and VASP agreed within 0.05 eV on a centre and 1 point on a share nine times in ten, but another choice of orbitals often changes a share by 10 to 60% of itself, and typically moves a centre by 0.1 eV, or by 0.3 for an early metal's d and 0.7 for a metal's p."}, "notes": ["Our DFT code projects the states on free atoms' orbitals, made orthogonal by Löwdin's method, and our own script averages over energy, so counts and shares are approximate.", "A shell's centre is the mean energy of the middle 80% of its filled states, over all its element's atoms, and its marks are the means around their 10% and 90% points. Its count includes its share of the bonds, so a formally empty shell has one too.", "Energies are from the Fermi level, and states are counted down to −12 eV, or −17 for La 5d, Ga 4s and Ga 4p. A shell may have gaps between its marks, so its centre is a mean and needn't be a level. Weight in a distant band can pull a mark far out, and the centre too.", "Densities of states are of both spins, and are converged to about 5%, except beside narrow peaks and in dips. Those at the Fermi level are averaged over about 0.1 eV, so beside a steep edge they take in its tail.", "The rest of the states lies in shells that aren't named, such as most elements' outer s, or in no orbital, as between the atoms. Most metals' empty p shells aren't projected on, so their neighbours' counts and shares take in part of that weight.", "The empty d shell of Ca is projected on for the shares, and not for the counts.", "The d shells of Ca and La are wide enough to take in part of the neighbours' states, so their weight in the filled states and at the Fermi level can be too high.", "The f shell of La is empty in the free atom, so its count is mixed in from other states, and its weight in the filled states and at the Fermi level depends much on the projection.", "The remaining notes are on the crystal's structure and ground state.", "r²SCAN puts the magnetic metals Cr, Fe and Co too low in energy beside many of their compounds, so one that has been made can seem unstable, most of all where that element is among its competing phases.", "r²SCAN can give a metal moments that are too large, or that the real one lacks, and can choose the wrong order."], "structure": {"cell": {"a": 10.548, "b": 4.243, "c": 8.416, "beta": 107.89}, "sites": [["Ca", "2a", 0, 0, 0], ["La", "4i", 0.3863, 0, 0.6278], ["Co", "4i", 0.0878, 0, 0.6281], ["Co", "4i", 0.2381, 0, 0.9221], ["Ga", "4i", 0.305, 0, 0.2268]], "relaxed_in": "r²SCAN", "starting_structure": "a calculated one from the Open Quantum Materials Database"}, "values": {"filled_shells": {"La 5d": {"electrons_per_atom": 2.4, "centre_eV": -1.98, "lower_mark_eV": -5.2, "upper_mark_eV": -0.4}, "La 4f": {"electrons_per_atom": 0.2, "centre_eV": -1.37, "lower_mark_eV": -3.3, "upper_mark_eV": -0.3}, "Co 3d": {"electrons_per_atom": 7.8, "centre_eV": -2.21, "lower_mark_eV": -3.7, "upper_mark_eV": -0.8}, "Ga 4s": {"electrons_per_atom": 1.3, "centre_eV": -6.84, "lower_mark_eV": -8.1, "upper_mark_eV": -3.0}, "Ga 4p": {"electrons_per_atom": 2.7, "centre_eV": -2.51, "lower_mark_eV": -4.6, "upper_mark_eV": -0.5}}, "states_at_the_fermi_level_per_eV_per_atom": 0.44, "mean_states_per_eV_per_atom_in_ranges_from_the_fermi_level": {"−1.5 to 0 eV": 1.02, "−0.3 to 0 eV": 0.5, "0 to 0.3 eV": 0.43, "0 to 1.5 eV": 0.94}, "shares_at_the_fermi_level_percent": {"Co 3d": 41, "La 5d": 22, "Ga 4p": 19, "Ca 3d": 4, "La 4f": 3, "Ga 4s": 1, "the rest": 11}, "states_at_the_fermi_level_per_eV_per_atom_of_its_element": {"Ca 3d": 0.14, "La 5d": 0.42, "La 4f": 0.056, "Co 3d": 0.4, "Ga 4s": 0.023, "Ga 4p": 0.37}}, "ground_state": {"method": "r²SCAN", "program": "our DFT code", "energy_above_hull_meV_per_atom": 115, "magnetic_order": "ferromagnetic"}, "notes_on_the_results": {"notes": ["Within 1.5 eV of the Fermi level the density of states, per eV and atom and averaged over about 0.1 eV, is highest (1.41) at −1.30 eV. Within 1.5 eV of the Fermi level it is lowest (0.39) at +0.10 eV."]}, "run_times": {"this_property": ["Our DFT code, r²SCAN single point with density of states, 2 runs (9 atoms, 405 k-points, 2,312-point k-mesh for the density of states, spin-polarised): 2.9 to 3.4 min each on 16 vCPUs (Intel Xeon).", "Of these, the runs added for the analysis of the shells (methods run: r²SCAN) used 47 vCPU-minutes.", "Of these, the runs added for the analysis of the Fermi level (methods run: r²SCAN) used 54 vCPU-minutes.", "A calculation may also rest on runs that weren't added for it."]}}